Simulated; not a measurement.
{"formula": "Ni3PaO6", "space_group": "R3", "property": "orbital make-up of the electronic states", "method": {"name": "r²SCAN+U (U = 2.4 eV on Ni), with Löwdin's projections of the states", "program": "our DFT code", "known_error": "In our tests on eleven compounds of Cr to Ni, VASP's U, which acts on other orbitals than our DFT code's, gave the d states 1 to 9 points more of the valence edge, in one made the lowest empty state another band's, and moved the d states' centre up by up to 0.4 eV and the anion's p down by up to 0.6 in the five where those were compared, while another choice of orbitals often changes a share by 10 to 60% of itself."}, "notes": ["Our DFT code projects the states on free atoms' orbitals, made orthogonal by Löwdin's method, and our own script averages over energy, so counts and shares are approximate.", "A shell's centre is the mean energy of the middle 80% of its filled states, over all its element's atoms, and its marks are the means around their 10% and 90% points. Its count includes its share of the bonds, so a formally empty shell has one too.", "What a shell has below the lowest energy that is counted, as in the 2s bands of N, O and F, is left out, so its count can be short.", "Energies are from the valence-band top, and states are counted down to −12 eV. A shell may have gaps between its marks, so its centre is a mean and needn't be a level. Weight in a distant band can pull a mark far out, and the centre too.", "The U lowers the filled states of the shell that it acts on and raises the empty ones, so these figures depend on its size.", "In reality the 5f states of Pa are much changed by spin–orbit coupling and by correlation, which are left out, so their figures are only a rough guide.", "The shares of the highest filled and the lowest empty state are means over any states that are degenerate with them. Those within 0.3 eV can differ, since a flatter band nearby can outweigh that state.", "The rest of the states lies in shells that aren't named, such as most elements' outer s, or in no orbital, as between the atoms. Most metals' empty p shells aren't projected on, so their neighbours' counts and shares take in part of that weight.", "The d shell of Pa is wide enough to take in part of the neighbours' states, so its weight in the filled states can be too high.", "The remaining notes are on the crystal's structure and ground state.", "Few compounds of Pa have been made, so a missing competing phase is likelier than usual.", "In our tests on oxides of divalent Mn or Ni, the gap in r²SCAN with a U was mostly too narrow, by up to 1.8 eV.", "r²SCAN+U can choose the wrong magnetic order, or give one to a crystal that really has none."], "caution": "The crystal's structure or ground state is in some doubt; see the notes after the results.", "structure": {"cell": {"a": 5.223, "c": 13.96}, "sites": [["Ni", "3a", 0, 0, 0], ["Ni", "3a", 0, 0, 0.2015], ["Ni", "3a", 0, 0, 0.5067], ["Pa", "3a", 0, 0, 0.7125], ["O", "9b", 0.0131, 0.706, 0.5985], ["O", "9b", 0.014, 0.3919, 0.7685]], "relaxed_in": "r²SCAN+U (U = 2.4 eV on Ni)", "starting_structure": "a calculated one from the Alexandria database"}, "values": {"filled_shells": {"Ni 3d": {"electrons_per_atom": 8.1, "centre_eV": -3.15, "lower_mark_eV": -5.5, "upper_mark_eV": -1.1}, "Pa 6d": {"electrons_per_atom": 1.6, "centre_eV": -4.3, "lower_mark_eV": -6.1, "upper_mark_eV": -1.7}, "Pa 5f": {"electrons_per_atom": 1.5, "centre_eV": -2.4, "lower_mark_eV": -5.0, "upper_mark_eV": -0.7}, "O 2p": {"electrons_per_atom": 4.9, "centre_eV": -3.09, "lower_mark_eV": -5.7, "upper_mark_eV": -0.8}}, "shares_within_0.3_eV_of_the_valence_band_top_percent": {"O 2p": 66, "Ni 3d": 26, "Pa 5f": 3, "Pa 6d": 1, "the rest": 3}, "shares_within_0.3_eV_of_the_conduction_band_bottom_percent": {"O 2p": 57, "Ni 3d": 34, "Pa 5f": 4, "Pa 6d": 1, "the rest": 4}, "shares_of_the_highest_filled_state_percent": {"O 2p": 68, "Ni 3d": 27, "Pa 5f": 2, "Pa 6d": 1, "the rest": 2}, "shares_of_the_lowest_empty_state_percent": {"O 2p": 56, "Ni 3d": 35, "Pa 5f": 3, "Pa 6d": 2, "the rest": 4}}, "ground_state": {"method": "r²SCAN+U", "program": "our DFT code", "energy_above_hull_meV_per_atom": 118, "magnetic_order": "antiferromagnetic"}, "notes_on_the_results": {"notes": ["The remaining notes are on the crystal's structure and ground state.", "In its magnetic order, a distortion strains the crystal by up to 2.8% and shifts atoms by up to 0.08 Å, which is averaged out in the structure that is given.", "The electrons with a U may settle in several states, and this is the lowest that a search found in this cell."]}, "run_times": {"this_property": ["Our DFT code, r²SCAN+U single point with density of states (20 atoms, 144 k-points, 770-point k-mesh for the density of states, spin-polarised): 10 min on 16 vCPUs (Intel Xeon)."]}}